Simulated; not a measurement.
{"formula": "NaSrPt6B2", "space_group": "P6/mmm", "property": "electric field gradients and quadrupole couplings", "method": {"name": "r²SCAN", "program": "dft", "known_error": "These runs use's own PAW data, which differ from the ground state's."}, "notes": ["The gradients are for atoms at rest. Vzz is the tensor's principal value of largest size. A coupling is the size of eQVzz/h, for the isotope's tabulated quadrupole moment Q (Stone, IAEA, INDC(NDS)-0833, 2021).", "Spin–orbit coupling is left out, which can move the gradients at and beside Pt. In our tests it moved some heavy elements' by next to nothing, and Bi's in Bi₂Se₃ by over half.", "We haven't compared a gradient at Pt with measurement, so the known error doesn't cover it."], "caution": "Some of these results are doubtful; see the notes after them.", "structure": {"cell": {"a": 5.614, "c": 5.627}, "sites": [["Na", "1a", 0, 0, 0], ["Sr", "1b", 0, 0, 0.5], ["Pt", "6i", 0.5, 0, 0.2411], ["B", "2d", "1/3", "2/3", 0.5]], "relaxed_in": "r²SCAN", "starting_structure": "a calculated one, made by putting other elements into a structure from the Materials Project or the Crystallography Open Database and relaxing it with the learned potential PET-OMat"}, "values": {"sites": {"Na": {"Vzz_1e21_V_per_m2": 2.95, "asymmetry": 0.0, "isotope": "23Na", "quadrupole_coupling_size_MHz": 7.41, "highest_NQR_line_MHz": 3.7}, "Sr": {"Vzz_1e21_V_per_m2": 12.0, "asymmetry": 0.0, "isotope": "87Sr", "quadrupole_coupling_size_MHz": 88.6, "highest_NQR_line_MHz": 14.8}, "Pt": {"Vzz_1e21_V_per_m2": 12.8, "asymmetry": 0.76, "Vzz_axis": "at right angles to c"}, "B": {"Vzz_1e21_V_per_m2": -0.14, "asymmetry": 0.0, "isotope": "11B", "quadrupole_coupling_size_MHz": 0.133, "highest_NQR_line_MHz": 0.066}}}, "ground_state": {"method": "r²SCAN", "program": "dft", "energy_above_hull_meV_per_atom": 19, "magnetic_order": "none"}, "notes_on_the_results": {"notes": ["By Löwdin's projections in the DFT code, Pt's d orbitals hold 8.94 electrons, and dxy + dx²−y² − (dxz + dyz)/2 − dz² is −0.25, with z along the axis of Vzz. These counts move charge from anions to cations, so they compare only between sites with like neighbours, and to about 0.03 electron. A positive imbalance makes Vzz more positive, but uneven p orbitals, which aren't counted, often outweigh it.", "The gradient at Pt is what is left of large parts that cancel.", "At Na, Sr and B, a coarser mesh of k-points may change the gradient by up to a quarter, or by 0.04 × 10²¹ V/m² where it is small."]}, "run_times": {"this_property": ["r²SCAN single point with electric field gradients (10 atoms, 15×15×15 k-mesh): 44 s on 4 vCPUs (Intel Xeon).", "r²SCAN single point with electric field gradients on a coarser k-mesh as a check (10 atoms, 12×12×12 k-mesh): 18 s on 4 vCPUs (AMD EPYC).", "r²SCAN single point (10 atoms, 9×9×9 k-mesh): 29 s on 4 vCPUs (Intel Xeon).", "Together these used 6.1 vCPU-minutes."]}}